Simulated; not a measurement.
{"formula": "ZnMnSeS", "space_group": "R3m", "property": "band gap", "method": {"name": "HSE06, without phonons or spin–orbit coupling", "program": "dft", "known_error": "In our tests on eight chalcogenides of divalent manganese, HSE06 missed the measured gap by 0.3 eV on average, and was about 1 eV too narrow in the one oxide."}, "notes": ["Whether the gap is direct is judged in the zone of the magnetic cell, which is twice as large as the crystal's primitive cell and folds its bands.", "Excitations within a partly filled d shell can absorb light far below this gap.", "The remaining notes are on the crystal's structure and ground state.", "A non-collinear magnetic order, of which none was calculated, may be lower.", "r²SCAN can choose the wrong magnetic order, or give one to a crystal that really has none."], "caution": "The crystal's structure or ground state is in some doubt; see the notes after the results.", "values": {"band_gap_eV": 2.96, "gap_type": "direct", "least_direct_gap_eV": 2.96}, "structure": {"cell": {"a": 3.969, "c": 19.498}, "sites": [["Zn", "3a", 0, 0, 0], ["Mn", "3a", 0, 0, 0.4921], ["Se", "3a", 0, 0, 0.6227], ["S", "3a", 0, 0, 0.12]], "relaxed_in": "r²SCAN", "starting_structure": "a calculated one from the Alexandria database"}, "ground_state": {"method": "r²SCAN", "program": "dft", "energy_above_hull_meV_per_atom": 18, "band_gap_eV": 2.3, "magnetic_order": "antiferromagnetic"}, "notes_on_the_results": {"notes": ["The remaining notes are on the crystal's structure and ground state.", "In its magnetic order, a distortion strains the crystal by up to 0.4%, which is averaged out in the structure that is given."]}, "run_times": {"this_property": ["HSE06 single point with band energies (8 atoms, 48 k-points, bands at 2 k-points, spin-polarised): 49 s on 16 vCPUs (AMD EPYC)."]}}